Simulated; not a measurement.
{"formula": "Rb2NiSnBr6", "space_group": "Fm-3m", "property": "refractive index and optical absorption", "method": {"name": "r²SCAN+U+rVV10 by independent particles, moved to HSE06's gap, without excitons, local fields, phonons or spin–orbit coupling", "program": "dft", "known_error": "We have no test on magnets, and in our tests on 54 other crystals with direct gaps over 1.2 eV, it missed the refractive index measured below the gap by 3% on average."}, "notes": ["In a magnet one shift for all transitions is crude, and those within an ion's own shell, which colour many such crystals, are missing. Its magnetic order, with its orbitals, has less symmetry than the given structure, and so adds to any difference between polarisations. Domains, or warmth, would average that part out.", "The onsets share the error of HSE06's gap. In our tests on 44 magnetic insulators of 3d metals, HSE06 missed the measured gap, mostly an edge of absorption, by 0.7 eV on average, and was usually too wide.", "The remaining notes are on the crystal's structure and ground state.", "In our tests on five chlorides and bromides, the gap in r²SCAN with a U was up to 1.5 eV too narrow.", "r²SCAN+U+rVV10 can choose the wrong magnetic order, or give one to a crystal that really has none."], "caution": "Some of these results are doubtful; see the notes after them.", "structure": {"cell": {"a": 10.849}, "sites": [["Rb", "8c", 0.25, 0.25, 0.25], ["Ni", "4a", 0, 0, 0], ["Sn", "4b", 0.5, 0.5, 0.5], ["Br", "24e", 0.2353, 0, 0]], "relaxed_in": "r²SCAN+U+rVV10 (U = 2.4 eV on Ni)", "starting_structure": "a calculated one from the Open Quantum Materials Database"}, "values": {"refractive_index_at_long_wavelengths": 2.19, "electronic_permittivity": 4.81, "refractive_index_at_589_nm": 2.76, "abbe_number": null, "onset_of_direct_absorption_at_1_per_μm_eV": 2.13, "onset_above_band_gap_eV": 0.13, "onset_of_direct_absorption_at_10_per_μm_eV": 2.31, "direct_absorption_at_589_nm_per_μm": 0, "efficiency_of_an_ideal_solar_cell_0.5_μm_thick_by_direct_absorption_percent": 18.3}, "ground_state": {"method": "r²SCAN+U+rVV10", "program": "dft", "energy_above_hull_meV_per_atom": 49, "magnetic_order": "antiferromagnetic"}, "notes_on_the_results": {"notes": ["Every transition is moved up by 0.63 eV, which makes the least direct gap 2.13 eV, as in HSE06. The band gap in HSE06 is 2.00 eV, and without phonons nothing is absorbed between the two.", "The transition across r²SCAN+U+rVV10's least direct gap is weak: its Kane energy 2|p|²/m is 0.84 eV, as a mean over polarisations. The first transition at that point whose mean Kane energy is 1 eV or more lies 0.28 eV higher.", "Some polarisation reaches 1 per μm at 2.13 eV, and at 2.24 eV all of them do, a spread of 0.11 eV.", "Up to 9 eV, the mean ε₂, smoothed by 0.1 eV, has peaks of 6.4 at 2.6 eV, 3.3 at 3.9 eV and 3.6 at 5.1 eV.", "The mean index rises by 0.3392 from 656 to 486 nm, for an Abbe number of 5.2, which doesn't count, since the crystal absorbs at or near those wavelengths.", "Sunlight (AM1.5G) offers 14.6 mA/cm² above the band gap of 2.00 eV, of which a film 500 nm thick on a mirror, with no reflection at its front, absorbs 11.7 by direct transitions. With only the radiative loss of a perfect absorber with that gap, a film's efficiency would be 18.3%.", "The order of its spins splits polarisations that the given structure makes alike, so the spread of the onsets is unsure, and the birefringence may owe something to that order."]}, "run_times": {"this_property": ["HSE06 single point with band energies (20 atoms, 16 k-points, bands at 4 k-points, spin-polarised): 65 s on 16 vCPUs (Intel Xeon).", "r²SCAN+U+rVV10 single point with independent-particle optics (20 atoms, 64 k-points, 213 bands, k·p interpolation between the k-points, spin-polarised): 1.9 min on 16 vCPUs (Intel Xeon).", "r²SCAN+U+rVV10 single point with independent-particle optics (20 atoms, 64 k-points, 1 k-point for the optics, 49 empty bands, spin-polarised): 59 s on 16 vCPUs (Intel Xeon).", "Together these used 64 vCPU-minutes."]}}